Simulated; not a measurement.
{"formula": "BiAlTeO6", "space_group": "P-31c", "property": "Seebeck coefficient against doping and temperature", "of": {"carriers": "holes"}, "method": {"name": "Boltzmann equation at a constant relaxation time, on HSE06's bands with spin–orbit coupling, as our own script fitted them to its levels and r²SCAN's", "program": "The DFT code and BoltzTraP2 26.3.1", "known_error": "In our only tests with gaps over 1 eV in r²SCAN, on three oxides and TiCoSb, whose gaps reach 2.2 eV, it fell short of all 14 measured coefficients, typically by a third. Our checks add no k-points between the lines that a note describes, so a value can occasionally be off by several times what they show, above all where many bands cross near an edge, as in a supercell."}, "notes": ["Each mass is that of one parabolic band with as many holes and the same conductivity or Seebeck coefficient.", "The values without an axis are for grains of all orientations side by side.", "While one sign of carrier conducts, the coefficient depends on how the relaxation time changes with energy, and not on its length. The second set of values has scattering in proportion to the density of states, which in doped crystals missed measurements by more, nearly always falling short, and sometimes had the wrong sign.", "Doping only moves the Fermi level in the static crystal's bands, which is crude at 10²¹ per cm³. Phonon drag and polarons are left out, and whether the crystal can be so doped or so heated isn't calculated.", "The remaining notes are on the crystal's structure and ground state.", "With spin–orbit coupling a gap in r²SCAN is usually too narrow, so it needn't be nearer the real one than the gap without."], "values": {"net_doping_per_cm3": [1e+18, 1e+19, 1e+20, 1e+21], "seebeck_coefficient_microvolt_per_K": {"300 K": [490, 294, 122, 49], "600 K": [590, 393, 208, 97], "900 K": [664, 466, 276, 132]}, "seebeck_coefficient_with_scattering_by_density_of_states_microvolt_per_K": {"300 K": [442, 247, 81, -5], "600 K": [526, 329, 142, 13], "900 K": [580, 382, 190, 43]}, "seebeck_coefficient_by_axis_microvolt_per_K": {"a": {"300 K": [489, 294, 122, 47], "600 K": [589, 392, 207, 96], "900 K": [662, 464, 274, 131]}, "c": {"300 K": [490, 294, 122, 52], "600 K": [592, 394, 210, 98], "900 K": [666, 468, 278, 134]}}, "conductivity_over_relaxation_time_1e18_per_ohm_m_s": {"300 K": [0.046, 0.46, 4.4, 34], "600 K": [0.042, 0.42, 4.1, 32], "900 K": [0.038, 0.38, 3.7, 31]}, "conductivity_over_relaxation_time_by_axis_1e18_per_ohm_m_s": {"a": {"300 K": [0.036, 0.36, 3.4, 25], "600 K": [0.033, 0.33, 3.2, 25], "900 K": [0.029, 0.29, 2.8, 23]}, "c": {"300 K": [0.066, 0.66, 6.3, 50], "600 K": [0.061, 0.61, 5.9, 48], "900 K": [0.055, 0.55, 5.4, 46]}}, "fermi_level_below_the_valence_band_top_eV": {"300 K": [-0.08, -0.02, 0.07, 0.29], "600 K": [-0.22, -0.1, 0.04, 0.27], "900 K": [-0.39, -0.21, -0.02, 0.23]}, "conductivity_mass_in_electron_masses": {"300 K": [0.61, 0.61, 0.64, 0.84], "600 K": [0.67, 0.67, 0.69, 0.87], "900 K": [0.74, 0.75, 0.77, 0.91]}, "seebeck_mass_in_electron_masses": {"300 K": [0.97, 0.97, 0.99, 1.7], "600 K": [1.1, 1.1, 1.1, 1.7], "900 K": [1.2, 1.3, 1.3, 1.7]}, "highest_power_factor_over_relaxation_time_1e10_W_per_m_K2_s": {"300 K": 8.2, "600 K": 31, "900 K": 54}, "doping_at_that_power_factor_per_cm3": {"300 K": 1e+21, "600 K": 1e+21, "900 K": 1e+21}, "seebeck_coefficient_at_that_power_factor_microvolt_per_K": {"300 K": 49, "600 K": 97, "900 K": 132}, "with_a_coefficient_of_at_least_100_microvolt_per_K": {"highest_power_factor_over_relaxation_time_1e10_W_per_m_K2_s": {"300 K": 6.5, "600 K": 29}, "doping_at_that_power_factor_per_cm3": {"300 K": 9e+19, "600 K": 9e+20}, "seebeck_coefficient_at_that_power_factor_microvolt_per_K": {"300 K": 129, "600 K": 101}}, "gap_of_these_bands_eV": 3.28}, "structure": {"cell": {"a": 5.078, "c": 10.037}, "sites": [["Bi", "2b", 0, 0, 0], ["Al", "2c", "1/3", "2/3", 0.25], ["Te", "2d", "2/3", "1/3", 0.25], ["O", "12i", 0.0024, 0.3749, 0.1447]], "relaxed_in": "r²SCAN", "starting_structure": "a calculated one from the Alexandria database"}, "ground_state": {"method": "r²SCAN", "program": "dft", "energy_above_hull_meV_per_atom": 0, "magnetic_order": "none"}, "notes_on_the_results": {"notes": ["The bands are r²SCAN's, corrected by a fit to HSE06's own levels at 38 k-points. Near the edges the fit misses a point that is left out of it by about 2 meV, on average.", "The bands have a gap of 3.28 eV, against a gap of 2.59 eV in r²SCAN with spin–orbit coupling.", "Within 0.3 eV of their top, the valence bands have maxima at a point near k = (0.33, 0.33, 0.33) (2 valleys) and at Γ (one valley, 0.24 eV lower). Here k is in the reciprocal axes of the conventional cell. Valleys with a barrier of under 15 meV between them count as one. Where two bands cross, the interpolation can make the crossing look like a valley.", "The sums count the calculated bands' states within 1.2 eV of the band edges, with BoltzTraP2's limit on the Fermi function's argument (fd._FD_XMAX) set to 60. For the second set, our script finds the mean squared velocity at each energy in bins of 0.005 meV, on up to eight randomly shifted k-meshes.", "BoltzTraP2 interpolated the bands from 399 k-points that symmetry leaves distinct, and misses further points near the edges by about 1 meV. The crystal's lattice planes lie up to 10.0 Å apart, so each k-point near a band edge was put on a line of 16 across the zone, at right angles to those planes. As a check, the sums were repeated with lines of half as many, and with a Fourier series that is smoother from one line to the next, each time with other random shifts. That changes the given tables of Seebeck coefficients and conductivities by 3% or less, with a coefficient's size taken as at least 86 μV/K and at most 500.", "The highest power factor is sought among the dopings of 10¹⁷ to 10²¹ per cm³ that give the coefficient the carriers' own sign, and leave the Fermi level within 0.5 eV of the gap. At 300, 600 and 900 K it is still rising at one of those limits. At 300 and 600 K its coefficient is under 100 μV/K in size, so the carriers' own conduction of heat would leave a poor thermoelectric.", "The remaining notes are on the crystal's structure and ground state.", "Without spin–orbit coupling, a wide gap in r²SCAN of an oxide of Bi is typically within about 10% of the measured edge of absorption."]}, "run_times": {"this_property": ["r²SCAN+SOC single point with band energies, 4 runs (18 atoms, 48 k-points): from 12 s (bands at 18 k-points) to 91 s (bands at 106 k-points) on 16 vCPUs (Intel Xeon), summing to 2.3 min.", "Gaussian-process model of a hybrid's correction to the bands, 3 runs: 1 s each on 4 vCPUs (AMD EPYC), summing to 3 s.", "HSE06+SOC single point with band energies, 3 runs (18 atoms, 32 k-points, light settings): from 4.1 min to 6.5 min (both of those: bands at 9 k-points) on 16 vCPUs (Intel Xeon), summing to 16 min.", "r²SCAN+SOC single point with band energies, 3 runs (18 atoms, 48 k-points): from 23 s to 25 s (both of those: bands at 91 k-points) on 16 vCPUs (Intel Xeon), summing to 72 s.", "BoltzTraP2, band interpolation and Boltzmann transport, 3 runs (18 atoms, 4 bands): from 14 s to 17 s (both of those: 399 irreducible k-points) on 4 vCPUs (AMD EPYC), summing to 46 s.", "BoltzTraP2, band interpolation and search for valleys (18 atoms, 4 bands, 131 irreducible k-points): 3 s on 4 vCPUs (AMD EPYC).", "Together these used 5.2 vCPU-hours."]}}